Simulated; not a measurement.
{"formula": "Pd3Au2Zn", "space_group": "Cmmm", "property": "orbital make-up of the electronic states", "method": {"name": "r²SCAN, with Löwdin's projections of the states", "program": "our DFT code", "known_error": "In our tests on 61 crystals, our DFT code and VASP agreed within 0.05 eV on a centre and 1 point on a share nine times in ten, but another choice of orbitals often changes a share by 10 to 60% of itself, and typically moves a centre by 0.1 eV, or by 0.3 for an early metal's d and 0.7 for a metal's p."}, "notes": ["Our DFT code projects the states on free atoms' orbitals, made orthogonal by Löwdin's method, and our own script averages over energy, so counts and shares are approximate.", "A shell's centre is the mean energy of the middle 80% of its filled states, over all its element's atoms, and its marks are the means around their 10% and 90% points. Its count includes its share of the bonds, so a formally empty shell has one too.", "In our tests against measurement (in arXiv:1505.05245 and arXiv:2007.11150), r²SCAN put the d states of Zn and Cd 1.6 to 3.2 eV too high.", "Energies are from the Fermi level, and states are counted down to −12 eV, or −17 for Zn 3d. A shell may have gaps between its marks, so its centre is a mean and needn't be a level. Weight in a distant band can pull a mark far out, and the centre too.", "Densities of states are of both spins, and are converged to about 5%, except beside narrow peaks and in dips. Those at the Fermi level are averaged over about 0.1 eV, so beside a steep edge they take in its tail.", "These states are calculated without spin–orbit coupling, which would split Au 5d."], "caution": "Some of these results are doubtful; see the notes after them.", "values": {"filled_shells": {"Pd 4d": {"electrons_per_atom": 9.5, "centre_eV": -2.46, "lower_mark_eV": -5.0, "upper_mark_eV": -0.9}, "Au 5d": {"electrons_per_atom": 9.7, "centre_eV": -3.98, "lower_mark_eV": -5.6, "upper_mark_eV": -1.5}, "Zn 3d": {"electrons_per_atom": 10.0, "centre_eV": -7.08, "lower_mark_eV": -7.2, "upper_mark_eV": -6.3}}, "states_at_the_fermi_level_per_eV_per_atom": 0.19, "mean_states_per_eV_per_atom_in_ranges_from_the_fermi_level": {"−1.5 to 0 eV": 1.09, "−0.3 to 0 eV": 0.21, "0 to 0.3 eV": 0.21, "0 to 1.5 eV": 0.28}, "shares_at_the_fermi_level_percent": {"Pd 4d": 38, "Au 5d": 15, "the rest": 46}, "states_at_the_fermi_level_per_eV_per_atom_of_its_element": {"Pd 4d": 0.15, "Au 5d": 0.088, "Zn 3d": 0.004}}, "structure": {"cell": {"a": 4.504, "b": 13.368, "c": 3.1}, "sites": [["Pd", "2a", 0, 0, 0], ["Pd", "4i", 0, 0.3483, 0], ["Au", "4j", 0, 0.1723, 0.5], ["Zn", "2c", 0.5, 0, 0.5]], "relaxed_in": "r²SCAN", "starting_structure": "a calculated one from the Alexandria database"}, "ground_state": {"method": "r²SCAN", "program": "our DFT code", "energy_above_hull_meV_per_atom": 10, "magnetic_order": "none"}, "notes_on_the_results": {"notes": ["Within 1.5 eV of the Fermi level the density of states, per eV and atom and averaged over about 0.1 eV, is highest (2.01) at the lower end of that range. Within 1.5 eV of the Fermi level it is lowest (0.19) at the Fermi level.", "The rest of the states lies in shells that aren't named, such as most elements' outer s, or in no orbital, as between the atoms. At the Fermi level it is so large that the named shells are a poor description. Most metals' empty p shells aren't projected on, so their neighbours' counts and shares take in part of that weight."]}, "run_times": {"this_property": ["Our DFT code, r²SCAN single point with density of states (6 atoms, 704 k-points, 4,725-point k-mesh for the density of states): 25 s on 16 vCPUs (AMD EPYC)."]}}